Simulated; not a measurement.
{"formula": "BaCa3S4", "space_group": "P6_3/mmc", "property": "electronic permittivity and Born charges", "method": {"name": "HSE06 perturbation theory, with the ions held, on the structure from r²SCAN+rVV10", "program": "dft", "known_error": "In our tests of HSE06 on 19 crystals without moments, the electronic permittivity was typically 2% from the measured one, and at worst 35% too low."}, "notes": ["The indices and the reflectance, at normal incidence, hold well below the gap and above the vibrations, and the polarisability is by Clausius and Mossotti's relation. A single permittivity is a mean over directions, and the single index and the reflectance follow from the mean electronic permittivity. The principal indices are listed lowest first, and the birefringence is their spread.", "Tensors have x along a and y in the plane of a and b, and a Born tensor is that of the atom at its site's listed position, with a row for each direction of the field. An element's sites are numbered in the structure's order.", "The structure's stability wasn't tested in HSE06.", "The remaining notes are on the crystal's structure and ground state.", "The gap in r²SCAN+rVV10 is typically 20 to 30% too narrow, by our tests."], "structure": {"cell": {"a": 4.103, "c": 27.334}, "sites": [["Ba", "2c", "1/3", "2/3", 0.25], ["Ca", "2a", 0, 0, 0], ["Ca", "4f", "1/3", "2/3", 0.6179], ["S", "4e", 0, 0, 0.1765], ["S", "4f", "1/3", "2/3", 0.059]], "relaxed_in": "r²SCAN+rVV10", "starting_structure": "a calculated one from the Alexandria database"}, "values": {"electronic_permittivity": 4.5, "refractive_index": 2.12, "principal_refractive_indices": [2.108, 2.108, 2.149], "birefringence": 0.041, "reflectance_below_the_gap": 0.129, "electronic_polarisability_Å3_per_formula_unit": 25.6, "electronic_permittivity_tensor": [[4.44, 0, 0], [0, 4.44, 0], [0, 0, 4.62]], "born_charges_e": [{"site": "Ba", "mean": 2.41, "tensor": [[2.25, 0, 0], [0, 2.25, 0], [0, 0, 2.74]]}, {"site": "Ca1", "mean": 2.36, "tensor": [[2.35, 0, 0], [0, 2.35, 0], [0, 0, 2.38]]}, {"site": "Ca2", "mean": 2.34, "tensor": [[2.34, 0, 0], [0, 2.34, 0], [0, 0, 2.33]]}, {"site": "S1", "mean": -2.36, "tensor": [[-2.29, 0, 0], [0, -2.29, 0], [0, 0, -2.51]]}, {"site": "S2", "mean": -2.36, "tensor": [[-2.35, 0, 0], [0, -2.35, 0], [0, 0, -2.37]]}]}, "ground_state": {"method": "r²SCAN+rVV10", "program": "dft", "energy_above_hull_meV_per_atom": 40, "magnetic_order": "none"}, "run_times": {"this_property": ["HSE06 single point (16 atoms, 16 k-points): 16 s on 16 vCPUs (Intel Xeon).", "HSE06 DFPT permittivity and Born charges with their ground state (16 atoms, 16 k-points, further k-points of its own for the field's response): 68 s on 32 vCPUs (Intel Xeon).", "Together these used 41 vCPU-minutes."]}}